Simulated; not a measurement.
{"material": "amorphous SiO₂/largely crystalline HfO₂ with an oxide layer of Tb", "family": "dipole layers between amorphous silica and largely crystalline hafnia", "design": {"dopant": "Tb", "codopant": null, "share": 50}, "added_cations_1e14_per_cm2": {"Tb": 7.26}, "method": "Learned potentials made this structure. NEP89 quenched the two films, and PET-MAD relaxed them, and then, with every mass set to 25 u, melted the middle of the stack at 5000 K, held it at 3200 K for 4.5 ps, cooled it to 1400 K in 9 ps and then to 100 K, and relaxed it. r²SCAN in our DFT code at 500 eV (PAW, Γ point, dipole correction) then relaxed it for up to 12 steps, towards 0.12 eV/Å. Atoms tagged 0 stayed where the potentials put them, and those tagged 2 moved as one body. The undoped stacks' and crystalline oxides' values were calculated beforehand in our DFT code, with the same PAW files. A threshold shift is the vacuum step of a blank, which is the same stack with a layer of HfO₂, less this stack's. The learned potential is poor for open 4f shells, so it melted Y in place of Tb, and only the DFT relaxation tells the two apart. There Tb is trivalent, with its 4f electrons held in the core, so their levels are left out of the gap.", "check_against_measurements": "This method missed its check: for six elements, differences between mean shifts were 0.32 V off, where 0.25 was allowed and predicting no change gives 0.44. That supports a large change's direction, and not its size. The other quantities are unchecked. No measured shift was compared for Tb.", "limits": "There is no silicon channel, gate metal or fixed charge, and the layer was put at the interface by hand. The potentials have no explicit long-range electrostatics. PET-MAD's energies favour large dipoles more than r²SCAN's do, so it probably exaggerates differences between layers. The slab's free faces can set its gap. The melt's height is fixed by an assumed volume for each oxide, which the added thickness mostly repeats.", "note": "This is one small glass. Its step scatters from glass to glass by 0.6 to 1.2 V, depending on the layer, so only the mean of many is a prediction. A state's shares are as our DFT code divides it among the atoms, and another division would give other shares.", "caution": "Some of these results are doubtful; see the notes after them.", "zero_of_the_shifts": "The blank only adds HfO₂ to HfO₂, which should shift nothing, yet its vacuum step lies 0.26 ± 0.05 V from that of the stack with no layer, for an unknown cause. So the zero of these shifts is unsure by about that much, and those from the blank were mostly more negative than the measured ones.", "threshold_shift_of_all_cells_V": {"mean": -0.387, "standard_error": 0.08, "cells": 128, "mean_from_the_stack_with_no_layer": -0.123}, "r2SCAN": {"vacuum_step_hafnia_less_silica_eV": -0.543, "slab_gap_eV": 4.263, "highest_filled_state_shares": {"Si": 0.02, "O": 0.94, "Hf": 0.01, "Tb": 0.03}, "lowest_empty_state_shares": {"Si": 0.15, "O": 0.65, "Hf": 0.03, "Tb": 0.17}, "threshold_shift_V": -1.322, "largest_force_left_eV_per_angstrom": 0.115, "dopants": {"Tb": {"effective_coordination_number": 5.51, "oxygen_bond_angstrom": 2.265, "share_of_its_oxygens_on_Si": 0.34, "share_of_its_oxygens_on_Hf": 0.62}}, "Si_O_Si_bridges": 42, "oxygens_on_one_Si": 12, "O_O_bonds": 0}, "structure_from_the_learned_potentials": {"cell_angstrom": [10.5, 10.5, 29.0], "elements": "Si O O O O Si O Si O O O O O O O O Si O O O O Si Si O Si Si Si Si O O O O O O O O O Si O O O Si Si O O O Si O Si Si Si Si O O Si O O O O O O O Si Si O O Si Si O Si O O O O O O O Hf O O O O O O Hf Hf Hf Hf Hf Hf Hf O O Hf Hf Hf Hf Hf Hf Hf Hf Hf Hf O O O O O Hf O O O Hf O O Hf O O O O O O O O O O O O O Hf O O Hf O O O O O Hf O O O O O Tb O Tb O O O Tb O O O Tb Tb O Tb O O Tb O O Tb", "tags": "00000110011001011111111110001000100000011011111001110100100101001111111022111212111212111222212111111221221221112122111222122212221122221112211211111111111111111111", "positions_angstrom": [[9.438, 1.567, 7.212], [3.667, 6.087, 7.372], [10.252, 8.343, 5.592], [7.912, 2.169, 7.365], [0.241, 3.894, 8.493], [9.017, 9.064, 12.112], [6.842, 10.395, 14.421], [0.986, 3.529, 7.12], [6.335, 0.138, 7.127], [6.582, 4.426, 10.147], [0.245, 0.668, 17.958], [3.45, 8.221, 8.895], [4.907, 9.695, 5.235], [2.106, 2.274, 9.97], [9.073, 8.654, 8.091], [2.727, 4.174, 11.628], [2.206, 5.702, 11.459], [7.576, 2.246, 10.891], [1.302, 5.849, 10.125], [7.214, 0.595, 17.848], [3.826, 6.366, 13.932], [6.293, 5.998, 10.354], [8.792, 1.459, 11.593], [1.896, 8.218, 14.468], [10.399, 5.098, 9.577], [6.342, 1.71, 7.482], [2.511, 9.424, 8.305], [1.383, 8.343, 5.795], [10.369, 1.343, 11.072], [2.467, 2.821, 7.242], [5.47, 8.047, 7.175], [5.261, 2.635, 6.666], [6.554, 2.804, 15.247], [9.355, 0.16, 6.431], [1.267, 4.969, 6.446], [10.402, 2.577, 6.356], [9.43, 6.233, 8.832], [3.481, 10.419, 5.646], [10.253, 1.352, 8.606], [1.696, 10.27, 9.482], [5.082, 6.334, 9.372], [2.72, 5.62, 6.125], [6.563, 8.852, 13.887], [9.726, 4.528, 10.91], [5.9, 1.987, 8.994], [5.169, 8.473, 13.043], [3.107, 2.591, 11.277], [7.583, 8.795, 5.846], [6.082, 9.27, 6.311], [6.178, 2.851, 10.318], [4.588, 6.987, 12.613], [8.828, 7.626, 9.364], [2.229, 6.995, 5.361], [6.485, 8.161, 15.372], [9.071, 9.065, 6.502], [2.196, 9.582, 5.076], [3.518, 2.86, 14.511], [1.453, 8.596, 7.401], [3.56, 4.339, 5.458], [7.357, 7.137, 9.896], [3.37, 10.364, 7.287], [9.445, 8.284, 10.725], [4.518, 7.212, 8.184], [3.714, 2.834, 6.145], [8.888, 2.22, 13.058], [10.354, 9.411, 12.923], [2.067, 2.303, 14.854], [2.197, 6.644, 14.251], [1.93, 2.857, 16.425], [0.883, 1.214, 9.76], [4.745, 2.683, 11.086], [3.457, 1.497, 5.216], [0.309, 9.697, 21.897], [3.814, 1.923, 22.105], [0.17, 3.347, 18.328], [0.83, 3.165, 14.215], [5.559, 8.576, 20.249], [7.312, 0.45, 23.486], [5.584, 5.722, 19.693], [7.308, 9.696, 21.899], [7.249, 8.486, 18.222], [2.08, 8.466, 20.283], [9.104, 5.819, 20.053], [5.56, 6.857, 23.917], [7.356, 4.681, 19.776], [3.812, 0.449, 23.485], [9.066, 2.031, 18.402], [7.253, 9.821, 19.805], [2.09, 7.194, 18.683], [2.06, 8.288, 22.382], [9.061, 3.041, 22.401], [9.059, 4.415, 23.871], [2.062, 1.6, 23.921], [9.15, 7.257, 18.468], [5.561, 8.287, 22.381], [0.333, 9.951, 19.761], [5.599, 1.929, 18.63], [8.027, 1.669, 14.825], [7.631, 9.439, 16.443], [3.829, 4.617, 19.756], [3.866, 9.808, 19.734], [7.31, 5.707, 23.496], [3.81, 5.708, 23.495], [4.017, 0.7, 18.195], [9.06, 6.856, 23.917], [5.559, 9.662, 23.848], [3.332, 6.915, 11.538], [2.058, 4.415, 23.87], [5.562, 3.039, 22.402], [5.678, 0.578, 20.086], [2.062, 0.423, 19.969], [3.447, 5.794, 18.019], [0.31, 5.706, 23.494], [5.56, 5.55, 16.272], [3.808, 4.447, 21.916], [0.311, 0.45, 23.485], [5.556, 3.246, 20.265], [2.712, 1.376, 12.256], [9.192, 8.202, 16.562], [0.309, 4.448, 21.915], [5.56, 4.415, 23.87], [7.311, 4.449, 21.915], [0.562, 8.574, 18.224], [0.311, 1.925, 22.106], [9.063, 9.66, 23.85], [2.059, 6.856, 23.915], [9.032, 2.686, 16.346], [3.811, 7.171, 22.1], [0.31, 7.17, 22.098], [9.061, 8.286, 22.382], [9.013, 3.246, 20.209], [9.005, 0.536, 19.828], [2.062, 3.039, 22.401], [9.062, 1.599, 23.923], [7.31, 7.17, 22.099], [7.312, 1.925, 22.107], [2.116, 3.306, 20.209], [7.262, 3.249, 18.261], [0.299, 4.674, 19.853], [5.563, 1.6, 23.924], [2.062, 9.662, 23.85], [4.105, 3.308, 18.142], [9.092, 8.508, 20.135], [3.806, 9.696, 21.897], [5.461, 6.988, 17.902], [8.259, 10.444, 11.683], [10.017, 4.324, 13.028], [3.681, 8.416, 18.218], [1.701, 0.674, 14.887], [1.918, 5.689, 15.512], [7.424, 4.549, 16.174], [1.358, 5.997, 12.894], [7.712, 5.883, 17.988], [0.324, 5.997, 18.091], [0.252, 4.323, 16.277], [2.153, 1.97, 18.435], [5.818, 6.195, 11.916], [1.868, 10.054, 13.035], [2.039, 5.8, 20.124], [7.848, 8.317, 13.005], [0.41, 9.66, 16.205], [9.076, 0.129, 15.699], [9.17, 5.023, 14.862], [3.82, 4.381, 16.053]]}, "structure_after_r2SCAN": {"cell_angstrom": [10.5, 10.5, 29.0], "elements": "Si O O O O Si O Si O O O O O O O O Si O O O O Si Si O Si Si Si Si O O O O O O O O O Si O O O Si Si O O O Si O Si Si Si Si O O Si O O O O O O O Si Si O O Si Si O Si O O O O O O O Hf O O O O O O Hf Hf Hf Hf Hf Hf Hf O O Hf Hf Hf Hf Hf Hf Hf Hf Hf Hf O O O O O Hf O O O Hf O O Hf O O O O O O O O O O O O O Hf O O Hf O O O O O Hf O O O O O Tb O Tb O O O Tb O O O Tb Tb O Tb O O Tb O O Tb", "tags": "00000110011001011111111110001000100000011011111001110100100101001111111022111212111212111222212111111221221221112122111222122212221122221112211211111111111111111111", "positions_angstrom": [[9.438, 1.567, 7.212], [3.667, 6.087, 7.372], [10.252, 8.343, 5.592], [7.912, 2.169, 7.365], [0.241, 3.894, 8.493], [9.2, 8.954, 12.044], [7.0, 10.061, 14.363], [0.986, 3.529, 7.12], [6.335, 0.138, 7.127], [6.662, 4.346, 9.967], [0.669, 0.127, 17.749], [3.45, 8.221, 8.895], [4.907, 9.695, 5.235], [2.134, 2.254, 9.897], [9.073, 8.654, 8.091], [2.735, 4.06, 11.571], [2.261, 5.602, 11.428], [7.582, 2.157, 10.922], [1.324, 5.811, 10.127], [7.673, 0.089, 17.621], [4.027, 6.081, 13.835], [6.372, 5.912, 10.255], [8.822, 1.372, 11.589], [2.131, 7.923, 14.441], [10.398, 5.094, 9.576], [6.342, 1.71, 7.482], [2.511, 9.424, 8.305], [1.383, 8.343, 5.795], [10.39, 1.4, 11.056], [2.467, 2.821, 7.242], [5.47, 8.047, 7.175], [5.261, 2.635, 6.666], [6.737, 2.291, 15.452], [9.355, 0.16, 6.431], [1.267, 4.969, 6.446], [10.402, 2.577, 6.356], [9.43, 6.233, 8.832], [3.481, 10.419, 5.646], [10.253, 1.352, 8.606], [1.693, 10.25, 9.476], [5.131, 6.319, 9.334], [2.72, 5.62, 6.125], [6.749, 8.554, 13.786], [9.72, 4.508, 10.889], [5.917, 1.895, 9.002], [5.326, 8.246, 12.965], [3.162, 2.495, 11.204], [7.583, 8.795, 5.846], [6.082, 9.27, 6.311], [6.228, 2.799, 10.29], [4.716, 6.776, 12.54], [8.845, 7.619, 9.339], [2.229, 6.995, 5.361], [6.792, 7.732, 15.189], [9.071, 9.065, 6.502], [2.196, 9.582, 5.076], [3.838, 2.566, 14.161], [1.453, 8.596, 7.401], [3.56, 4.339, 5.458], [7.386, 7.127, 9.889], [3.37, 10.364, 7.287], [9.578, 8.232, 10.635], [4.518, 7.212, 8.184], [3.714, 2.834, 6.145], [8.921, 2.037, 13.087], [10.587, 9.249, 12.788], [2.435, 1.937, 14.584], [2.422, 6.345, 14.239], [2.372, 2.42, 16.181], [0.897, 1.207, 9.75], [4.794, 2.68, 11.048], [3.457, 1.497, 5.216], [0.771, 9.051, 21.689], [4.275, 1.277, 21.898], [0.612, 2.787, 18.132], [1.146, 2.788, 14.035], [6.007, 7.965, 20.018], [7.774, -0.195, 23.278], [6.023, 5.115, 19.564], [7.77, 9.051, 21.691], [7.716, 7.976, 18.049], [2.509, 7.869, 20.076], [9.562, 5.232, 19.878], [6.022, 6.212, 23.709], [7.811, 4.114, 19.626], [4.273, -0.197, 23.277], [9.51, 1.477, 18.225], [7.7, 9.274, 19.633], [2.518, 6.616, 18.477], [2.522, 7.642, 22.174], [9.523, 2.395, 22.194], [9.521, 3.769, 23.663], [2.524, 0.955, 23.713], [9.598, 6.709, 18.293], [6.023, 7.642, 22.174], [0.792, 9.364, 19.558], [6.046, 1.383, 18.371], [8.215, 1.224, 14.826], [8.032, 8.899, 16.266], [4.271, 4.016, 19.563], [4.312, 9.247, 19.524], [7.772, 5.061, 23.288], [4.272, 5.062, 23.288], [4.47, 0.137, 17.975], [9.522, 6.211, 23.709], [6.021, 9.016, 23.641], [3.413, 6.806, 11.511], [2.52, 3.769, 23.662], [6.023, 2.394, 22.194], [6.124, -0.005, 19.838], [2.514, -0.163, 19.735], [3.908, 5.239, 17.868], [0.772, 5.061, 23.287], [5.968, 5.174, 16.083], [4.27, 3.802, 21.709], [0.773, -0.195, 23.277], [5.977, 2.618, 20.054], [2.792, 1.177, 12.056], [9.597, 7.679, 16.369], [0.771, 3.803, 21.707], [6.022, 3.77, 23.662], [7.773, 3.804, 21.708], [1.006, 8.026, 17.995], [0.773, 1.28, 21.898], [9.525, 9.014, 23.642], [2.521, 6.211, 23.707], [9.402, 2.198, 16.183], [4.272, 6.525, 21.892], [0.771, 6.525, 21.89], [9.523, 7.64, 22.174], [9.481, 2.642, 20.026], [9.451, -0.058, 19.626], [2.524, 2.394, 22.194], [9.523, 0.954, 23.716], [7.772, 6.524, 21.891], [7.774, 1.279, 21.899], [2.578, 2.699, 19.987], [7.725, 2.728, 18.12], [0.757, 4.093, 19.67], [6.025, 0.954, 23.716], [2.523, 9.016, 23.642], [4.561, 2.764, 17.897], [9.567, 7.913, 19.948], [4.268, 9.05, 21.689], [5.892, 6.492, 17.847], [8.398, 10.328, 11.659], [10.264, 3.988, 12.935], [4.089, 7.881, 18.018], [2.09, 0.308, 14.638], [2.245, 5.345, 15.472], [7.796, 4.117, 16.087], [1.494, 5.817, 12.902], [8.109, 5.381, 17.878], [0.748, 5.444, 17.93], [0.633, 3.84, 16.133], [2.601, 1.405, 18.172], [5.918, 5.973, 11.828], [2.172, 9.719, 12.802], [2.484, 5.215, 19.932], [8.045, 8.128, 12.865], [0.782, 9.168, 15.974], [9.394, -0.372, 15.454], [9.509, 4.642, 14.793], [4.26, 3.928, 15.866]]}, "notes_on_the_results": {"known_limit": "Where our DFT code holds a lanthanide's 4f shell in the core, it uses pslibrary's PAW files with an added f projector. That projector was set by agreement with VASP, so a repeat in VASP isn't wholly independent. "}, "run_times": ["melt and quench of 2 cells with the learned potential PET-MAD, 64 runs (164 atoms): 2,140 to 5,360 s each on 4 vCPUs (AMD EPYC, Intel Xeon).", "r²SCAN relaxation in our DFT code, 128 runs (164 atoms): 125 to 1,209 s each on 16 vCPUs (AMD EPYC, Intel Xeon).", "HSE06 single point in our DFT code, 4 runs (164 atoms): 485 to 1,834 s each on 16 vCPUs (AMD EPYC, Intel Xeon)."]}